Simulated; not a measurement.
{"formula": "ZnInGa5", "space_group": "P4/mmm", "property": "relaxed structure and formation energy", "method": {"name": "r²SCAN", "program": "dft", "known_error": "On alloys and other crystals with few anions or none in our tests, it missed measured formation enthalpies by 0.05 eV per atom and volumes by 1.5% on average. Its competing phases and elements may have used any of our builds. Put on one zero, their energies agreed within 0.13 meV per atom in nine of ten, but about one magnetic run in fifty ended in another state."}, "notes": ["A learned potential took the relaxation's first steps, and DFT finished it. No distortion of lower symmetry was looked for, except any that an order of spins or orbitals brings, so the crystal may be unstable against one.", "The hull is built from a list of measured and predicted phases of these elements, in the same method. Most of those were relaxed by a learned potential and then loosely by DFT, which in a few left the potential's cell as it was.", "The states at the Fermi level are averaged over about 0.1 eV.", "A label such as Ga1 counts that element's sites, in the structure's order.", "The formation energy is relative to hcp Zn, tetragonal In and α-Ga.", "Our list of phases has no other structure of this formula, so none was compared."], "structure": {"cell": {"a": 4.03, "c": 8.344}, "sites": [["Zn", "1a", 0, 0, 0], ["In", "1d", 0.5, 0.5, 0.5], ["Ga", "1c", 0.5, 0.5, 0], ["Ga", "4i", 0, 0.5, 0.2401]], "relaxed_in": "r²SCAN", "before_relaxation": {"source": "a calculated one from the Alexandria database", "space_group": "P4/mmm", "cell": {"a": 4.105, "c": 8.523}, "sites": [["Zn", "1a", 0, 0, 0], ["In", "1d", 0.5, 0.5, 0.5], ["Ga", "1c", 0.5, 0.5, 0], ["Ga", "4i", 0, 0.5, 0.2373]]}}, "values": {"formation_energy_eV_per_atom": 0.106, "energy_above_hull_meV_per_atom": 109, "cohesive_energy_eV_per_atom": 2.47, "band_gap_eV": 0.0, "states_at_fermi_level_per_eV_per_atom": 0.34, "unenhanced_sommerfeld_coefficient_mJ_per_K2_per_mol_of_atoms": 0.81, "density_g_per_cm3": 6.48, "volume_Å3_per_atom": 19.36, "magnetic_order": "none", "dimensions_of_bonding": 3, "is_polar": false, "nearest_neighbours_Å": {"Ga–Ga": 2.84, "Zn–Ga": 2.84, "In–Ga": 2.96}, "neighbours": {"Zn": "12 Ga (8 at 2.84 and 4 at 2.85 Å) [cuboctahedron]", "In": "8 Ga at 2.96 Å", "Ga1": "8 Ga at 2.84 Å and 4 Zn at 2.85 Å [cuboctahedron]", "Ga2": "2 Zn at 2.84 Å, 6 Ga (2 at 2.84 and 4 at 2.85 Å) and 2 In at 2.96 Å"}, "lowest_mixture_of_other_formulas": [{"formula": "Ga", "share_of_atoms": 0.714}, {"formula": "ZnIn2", "space_group": "Fm-3m", "share_of_atoms": 0.214, "formation_energy_eV_per_atom": -0.011, "structure_is_from": "Alexandria"}, {"formula": "Zn", "share_of_atoms": 0.071}], "energy_above_that_mixture_meV_per_atom": 109}, "notes_on_the_results": {"notes": ["No moments survive from a start with parallel spins."]}, "run_times": {"relaxation_and_ground_state": ["The learned potential PET-MAD, first guess at the structure, which DFT may not use (7 atoms): 14 s on 4 vCPUs (AMD EPYC).", "r²SCAN single point, 4 runs (7 atoms): from 7 s (216 k-points, light settings) to 13 s (648 k-points) on 4 vCPUs (AMD EPYC), summing to 39 s.", "r²SCAN relaxation (7 atoms, 294 k-points, 8 steps): 23 s on 4 vCPUs (AMD EPYC).", "r²SCAN relaxation (7 atoms, 648 k-points, 5 steps): 8 s on 16 vCPUs (AMD EPYC).", "r²SCAN single point with band energies (7 atoms, 384 k-points, bands at 160 k-points): 14 s on 4 vCPUs (AMD EPYC).", "Together these used 8.1 vCPU-minutes."]}}